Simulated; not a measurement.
{"formula": "Pt12GaSn3", "space_group": "P4/mmm", "property": "electric field gradients and quadrupole couplings", "method": {"name": "r²SCAN", "program": "dft", "known_error": "These runs use's own PAW data, which differ from the ground state's."}, "notes": ["The gradients are for atoms at rest. Vzz is the tensor's principal value of largest size. A coupling is the size of eQVzz/h, for the isotope's tabulated quadrupole moment Q (Stone, IAEA, INDC(NDS)-0833, 2021). A site's number counts its element's sites in the structure's order.", "Spin–orbit coupling is left out, which can move the gradients at and beside Pt and Sn. In our tests it moved some heavy elements' by next to nothing, and Bi's in Bi₂Se₃ by over half."], "caution": "Some of these results are doubtful; see the notes after them.", "values": {"sites": {"Pt1": {"Vzz_1e21_V_per_m2": -13.0, "asymmetry": 0.0, "Vzz_axis": "along c"}, "Pt2": {"Vzz_1e21_V_per_m2": -16.6, "asymmetry": 0.0, "Vzz_axis": "along c"}, "Pt3": {"Vzz_1e21_V_per_m2": -16.3, "asymmetry": 0.0, "Vzz_axis": "along c"}, "Pt4": {"Vzz_1e21_V_per_m2": -14.2, "asymmetry": 0.04, "Vzz_axis": "at right angles to c"}, "Pt5": {"Vzz_1e21_V_per_m2": -16.5, "asymmetry": 0.02, "Vzz_axis": "at right angles to c"}, "Ga": {"Vzz_1e21_V_per_m2": -0.91, "asymmetry": 0.0, "isotope": "69Ga", "quadrupole_coupling_size_MHz": 3.76, "highest_NQR_line_MHz": 1.88}, "Sn1": {"Vzz_1e21_V_per_m2": 0.67, "asymmetry": 0.0}, "Sn2": {"Vzz_1e21_V_per_m2": 0.86, "asymmetry": 0.0}}}, "structure": {"cell": {"a": 3.999, "c": 15.964}, "sites": [["Pt", "1a", 0, 0, 0], ["Pt", "1b", 0, 0, 0.5], ["Pt", "2g", 0, 0, 0.2468], ["Pt", "4i", 0, 0.5, 0.1187], ["Pt", "4i", 0, 0.5, 0.373], ["Ga", "1c", 0.5, 0.5, 0], ["Sn", "1d", 0.5, 0.5, 0.5], ["Sn", "2h", 0.5, 0.5, 0.2442]], "relaxed_in": "r²SCAN", "starting_structure": "a calculated one from the Alexandria database"}, "ground_state": {"method": "r²SCAN", "program": "dft", "energy_above_hull_meV_per_atom": 0, "magnetic_order": "none"}, "notes_on_the_results": {"notes": ["By Löwdin's projections in the DFT code, Pt2's d orbitals hold 9.07 electrons, and dxy + dx²−y² − (dxz + dyz)/2 − dz² is +0.01, with z along the axis of Vzz; Pt3's d orbitals hold 9.07 electrons, and dxy + dx²−y² − (dxz + dyz)/2 − dz² is +0.02, with z along the axis of Vzz; Pt5's d orbitals hold 9.07 electrons, and dxy + dx²−y² − (dxz + dyz)/2 − dz² is +0.02, with z along the axis of Vzz. These counts move charge from anions to cations, so they compare only between sites with like neighbours, and to about 0.03 electron. A positive imbalance makes Vzz more positive, but uneven p orbitals, which aren't counted, often outweigh it.", "The gradient at Pt1, Pt2, Pt3, Pt4 and Pt5 is what is left of large parts that cancel.", "At Ga, Sn1 and Sn2, a coarser mesh of k-points may change the gradient by up to a quarter, or by 0.04 × 10²¹ V/m² where it is small.", "We haven't compared a gradient at Pt1, Pt2, Pt3, Pt4 and Pt5 with measurement, so the known error doesn't cover it.", "The remaining notes are on the crystal's structure and ground state.", "Spin–orbit coupling takes the ground state's density of states at the Fermi level from 0.35 to 0.43 per eV per atom."]}, "run_times": {"this_property": ["r²SCAN single point with electric field gradients (16 atoms, 726 k-points): 2.4 min on 4 vCPUs (Intel Xeon).", "r²SCAN single point with electric field gradients on a coarser k-mesh as a check (16 atoms, 324 k-points): 39 s on 4 vCPUs (Intel Xeon).", "r²SCAN single point (16 atoms, 864 k-points): 48 s on 16 vCPUs (Intel Xeon).", "Together these used 25 vCPU-minutes."]}}